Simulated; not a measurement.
{"formula": "C9H6F3NOS", "space_group": "P2_1", "property": "effective masses", "method": {"name": "r²SCAN+rVV10 without spin–orbit coupling or phonons, as the bare bands' conductivity masses, averaged over each edge's carriers at 300 K", "program": "The DFT code and BoltzTraP2 26.3.1"}, "notes": ["A carrier's mass is the harmonic mean over directions.", "The distance to the next band is the least at one k-point, among the states within 0.1 eV of the edge.", "Values are capped at 50 mₑ. A heavier mass is only rough, and the interpolation's noise can make it far too light.", "Coordinates of k are in the reciprocal axes of the conventional cell.", "The remaining notes are on the crystal's structure and ground state.", "In a crystal of molecules, the gap in r²SCAN+rVV10 was typically 35 to 45% narrower than by G₀W₀ in our tests."], "values": {"electron_mass_mₑ": 4.7, "electron_masses_by_direction_mₑ": {"along b": 1.9, "at 4° from the normal to the bc plane": 14, "at 4° from c": 37}, "electron_density_of_states_mass_mₑ": 9.7, "effective_density_of_conduction_states_at_300_K_per_cm3": 7.6e+20, "conduction_bottom_at": "near k = (0.5, 0.48, −0.47)", "distance_to_the_next_conduction_band_eV": 0.0, "hole_mass_mₑ": 3.3, "hole_masses_by_direction_mₑ": {"along b": 1.6, "along a": 3.7, "normal to the ab plane": "over 50"}, "hole_density_of_states_mass_mₑ": 7.6, "effective_density_of_valence_states_at_300_K_per_cm3": 5.2e+20, "valence_top_at": "near k = (0.5, 0.48, −0.47)", "distance_to_the_next_valence_band_eV": 0.0}, "structure": {"cell": {"a": 8.86, "b": 5.373, "c": 9.929, "beta": 105.48}, "sites": [["C", "2a", 0.0326, 0, 0.3121], ["C", "2a", 0.1393, 0.5694, 0.9209], ["C", "2a", 0.1554, 0.0168, 0.4505], ["C", "2a", 0.1704, 0.3555, 0.85], ["C", "2a", 0.2312, 0.6321, 0.0534], ["C", "2a", 0.3006, 0.8671, 0.445], ["C", "2a", 0.2943, 0.1987, 0.9149], ["C", "2a", 0.3535, 0.4744, 0.1157], ["C", "2a", 0.3843, 0.2594, 0.0477], ["H", "2a", 0.0818, 0.0674, 0.6153], ["H", "2a", 0.194, 0.2107, 0.4684], ["H", "2a", 0.2076, 0.7981, 0.1061], ["H", "2a", 0.3176, 0.0336, 0.8611], ["H", "2a", 0.4258, 0.5182, 0.2192], ["H", "2a", 0.4802, 0.1384, 0.0994], ["O", "2a", 0.1014, 0.9225, 0.5595], ["N", "2a", 0.0708, 0.3232, 0.7183], ["S", "2a", 0.0209, 0.2229, 0.1835], ["F", "2a", 0.2684, 0.6235, 0.4223], ["F", "2a", 0.3612, 0.9484, 0.3421], ["F", "2a", 0.4131, 0.8864, 0.5653]], "relaxed_in": "r²SCAN+rVV10", "starting_structure": "a measured one from the Crystallography Open Database"}, "ground_state": {"method": "r²SCAN+rVV10", "program": "dft", "energy_above_hull_meV_per_atom": 281, "magnetic_order": "none"}, "notes_on_the_results": {"notes": ["Holes, whose edge lies at a point near k = (0.5, 0.48, −0.47): 1.58 mₑ along b, 3.73 along a and over 1000 normal to the ab plane, with a harmonic mean of 3.32. Their density-of-states mass, with all bands and valleys, is 7.59 mₑ. Two bands meet at the edge, to within 5 meV.", "The remaining notes are on the crystal's structure and ground state.", "Its volume ends 8% smaller than in the measured structure from which it began. The calculation leaves out thermal and zero-point expansion."], "on_the_method": {"known_error": "We have no test on crystals of molecules or on bands as narrow as its electrons' and holes', whose masses depend strongly on the functional, and whose real carriers often hop as small polarons."}}, "run_times": {"this_property": ["r²SCAN+rVV10 single point with band energies, 7 runs (42 atoms, 24 k-points): from 9 s (bands at 2 k-points) to 59 s (bands at 320 k-points) on 16 vCPUs, summing to 4.1 min.", "BoltzTraP2, band interpolation and Boltzmann transport (42 atoms, 6 bands, 551 irreducible k-points): 16 s on 4 vCPUs (AMD EPYC).", "Together these used 67 vCPU-minutes."]}}